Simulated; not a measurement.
{"formula": "Cs2As3", "space_group": "Fmmm", "property": "electronic permittivity and Born charges", "method": {"name": "HSE06 perturbation theory, with the ions held, on the structure from r²SCAN+rVV10", "program": "dft", "known_error": "In our tests of HSE06 on 19 crystals without moments, the electronic permittivity was typically 2% from the measured one, and at worst 35% too low."}, "notes": ["The indices and the reflectance, at normal incidence, hold well below the gap and above the vibrations, and the polarisability is by Clausius and Mossotti's relation. A single permittivity is a mean over directions, and the single index and the reflectance follow from the mean electronic permittivity. The principal indices are listed lowest first, and the birefringence is their spread.", "Tensors have x along a and y in the plane of a and b, and a Born tensor is that of the atom at its site's listed position, with a row for each direction of the field. An element's sites are numbered in the structure's order."], "caution": "Some of these results are doubtful; see the notes after them.", "structure": {"cell": {"a": 9.569, "b": 10.469, "c": 15.51}, "sites": [["Cs", "8f", 0.25, 0.25, 0.25], ["Cs", "8h", 0, 0.2275, 0], ["As", "8i", 0, 0, 0.3455], ["As", "16n", 0.2149, 0, 0.4233]], "relaxed_in": "r²SCAN+rVV10", "starting_structure": "a calculated one from the Materials Project"}, "values": {"electronic_permittivity": 5.03, "refractive_index": 2.24, "principal_refractive_indices": [2.057, 2.324, 2.338], "birefringence": 0.282, "reflectance_below_the_gap": 0.147, "electronic_polarisability_Å3_per_formula_unit": 26.6, "electronic_permittivity_tensor": [[5.47, 0, 0], [0, 4.23, 0], [0, 0, 5.4]], "born_charges_e": [{"site": "Cs1", "mean": 1.43, "tensor": [[1.08, 0, 0], [0, 1.24, 0], [0, 0, 1.97]]}, {"site": "Cs2", "mean": 1.07, "tensor": [[1.27, 0, 0], [0, 1.55, 0], [0, 0, 0.39]]}, {"site": "As1", "mean": -0.83, "tensor": [[0.18, 0, 0], [0, -0.95, 0], [0, 0, -1.73]]}, {"site": "As2", "mean": -0.83, "tensor": [[-1.27, 0, 0.93], [0, -0.92, 0], [0.82, 0, -0.31]]}]}, "ground_state": {"method": "r²SCAN+rVV10", "program": "dft", "energy_above_hull_meV_per_atom": 0, "magnetic_order": "none"}, "notes_on_the_results": {"notes": ["Where the gap without exact exchange is narrow or closed, as it is here, HSE06's electronic permittivity can be far off.", "The structure's stability wasn't tested in HSE06. In r²SCAN+rVV10 a vibration at Γ is imaginary, at 29i cm⁻¹.", "The remaining notes are on the crystal's structure and ground state.", "At its size, the gap in r²SCAN+rVV10 is typically 20 to 40% too narrow, by our tests, and can be under half the real one."]}, "run_times": {"this_property": ["HSE06 single point (10 atoms, 3×3×3 k-mesh): 18 s on 16 vCPUs (Intel Xeon).", "HSE06 DFPT permittivity and Born charges with their ground state (10 atoms, 3×3×3 k-mesh, further k-points of its own for the field's response): 3.9 min on 32 vCPUs (Intel Xeon).", "Together these used 2.1 vCPU-hours."]}}